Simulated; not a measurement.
{"formula": "La3Pd3Au2", "space_group": "P-62m", "property": "Bader charges", "method": {"name": "r²SCAN, with Bader's analysis of the density", "program": "our DFT code", "known_error": "In our tests on over 100 crystals, our DFT code's and VASP's mean charges of an element differed by 0.01 e in the median, and by about 0.3 e at most, in perchlorates, where our DFT code's match a calculation with all the electrons."}, "notes": ["A Bader charge is not an oxidation state: in a salt it's usually smaller, and in an alloy it also counts how the atoms share the space.", "Our own script averages the atoms' charges, and gives any maximum of the density on a bond between two like atoms of a non-metal or metalloid to those atoms.", "Electrons between the atoms, as in an electride, count as an atom's unless the density has a maximum there.", "The values leave out spin–orbit coupling."], "values": {"mean_charges_e": {"La": 1.56, "Pd": -0.8, "Au": -1.13}, "mean_basin_volumes_Å3": {"La": 21.6, "Pd": 23.1, "Au": 27.2}}, "structure": {"cell": {"a": 7.294, "c": 4.095}, "sites": [["La", "3f", 0.3373, 0, 0], ["Pd", "3g", 0.7729, 0, 0.5], ["Au", "2d", "1/3", "2/3", 0.5]], "relaxed_in": "r²SCAN", "starting_structure": "a calculated one, made by putting other elements into a structure from the Materials Project or the Crystallography Open Database and relaxing it with the learned potential PET-OMat"}, "ground_state": {"method": "r²SCAN", "program": "our DFT code", "energy_above_hull_meV_per_atom": 0, "magnetic_order": "none"}, "run_times": {"this_property": ["Our DFT code, r²SCAN single point with Bader charges (8 atoms, 588 k-points): 28 s on 4 vCPUs (AMD EPYC)."]}}